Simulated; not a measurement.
{"step": "cyclo[C(CHC)CHCHCHCH]* → cyclo[C(CC)CHCHCHCH]* + H*", "face": "Mo(110)", "about": "Part of a network of reactions for the thermal atomic layer deposition of Mo on itself. The slab was cut from the crystal at rev-vdW-DF2's lattice (a = 3.149 Å), and is 6.7 Å thick, with its lowest 50% of atoms held. In rev-vdW-DF2's tests of this slab with Cl, CO and an adatom, a finer k-mesh than the energies' moved an energy of adsorption by up to 0.03 eV (1.5%), a wider cell (where the site was the same) by 0.02 eV (0.8%), and more held layers by 0.02 eV (0.9%), where the percentages are of those energies' mean size. ", "method": "Plane-wave PAW DFT in our DFT code. rev-vdW-DF2 made the structures and vibrations, from starts that learned potentials proposed, and r²SCAN+rVV10, optB88-vdW and RPBE are single points on those structures. optB88-vdW is close kin to rev-vdW-DF2, so their agreement shows little, and RPBE has no dispersion, so it binds large fragments too weakly. A star marks what is adsorbed. Each fragment is alone in its cell on a clean face, where a film that grows is crowded and rough. Energies are electronic, with no zero-point energy unless they say so. The slab is Mo64, with its lowest 32 atoms held, in a cell of 1.12 nm² by 22.5 Å, with a dipole correction. Its k-mesh is 2×2 shifted for structures and 3×3 for energies, which are extrapolated from a Gaussian smearing of 0.2 eV. Each energy had a search for lower electronic states. rev-vdW-DF2's also tested for a magnet, and the other methods have spin only where it found one. Wavenumbers are with the slab held still, so by the reduced mass the stretch of a bond to one of its atoms is too low, by up to about half where that atom is much the lighter. Reactants and products are each at their lowest found, and apart, from runs that aren't among those timed here. Atoms count as bonded within 1.22 times the sum of their covalent radii plus 0.1 Å, and hollows of different stacking aren't told apart.", "search": "The learned potential PET-MAD began 18 scans and 40 guesses with the bonds half made, and refined the lowest, which it also tried at 24 other places. Another learned potential climbed from 32 copies of the lowest tops. DFT tried 3 of the lowest paths, and a lower one may exist. Moves between sites and conformers are taken to be faster than the step. One calculator jumped between all these structures, which is the likely cause of any warning on its trajectory's energy.", "known_errors": ["Against 15 barriers of small molecules on Ru, Rh, Ir and NiAl, derived from measurements (three are those of functionals that match molecular beams, one of them RPBE), the mean absolute error was 0.41 eV (46% of the mean size) in rev-vdW-DF2, 0.50 (55%) in r²SCAN+rVV10, 0.35 (39%) in optB88-vdW and 0.16 (18%) in RPBE. On average rev-vdW-DF2 put the 7 from the gas 0.56 eV (77%) too low, the 5 splittings on the surface 0.29 eV (31%) too low and the 3 recombinations 0.28 eV (22%) too high. In rev-vdW-DF2, 29 differences between them of over 0.2 eV (0.87 on average) were 58% off, and 86% had the right sign. So rev-vdW-DF2 missed our pass mark (0.2 eV and 25%, with differences under 50% off and 85% right in sign). RPBE met it. Trends between faces are barely tested. No measured case had a halogen, a precursor or a large ligand, or was on Mo or a silicide.", "A random 162 steps were searched again on PET-MAD alone, about three times as hard and from another seed. In rev-vdW-DF2 its top was over 0.1 eV lower (about 14% of a typical barrier) in 24, and that much higher in 11. Only 10 of the lower ones were converged saddles that lead to the products, and those were at most 0.5 eV lower.", "As a test of the program alone, VASP made r²SCAN+rVV10 single points on the same structures for 1099 steps of smaller fragments without spin. Its barriers differed from our DFT code's by a mean 0.004 eV (0.6% of their mean size), and by at most 0.03."], "outcome": "The top is a saddle that was converged on DFT's forces, with a negative curvature along its mode. DFT relaxations from its two sides gave the structures before and after it. Those could stop at 0.05 eV/Å, so either may be a shelf and no true minimum.", "top_above_the_reactants_eV": {"rev-vdW-DF2": 0.79, "r²SCAN+rVV10": 0.79, "optB88-vdW": 0.85, "RPBE": 0.84, "range": "0.06 eV, 7% of their mean size (0.06 eV without RPBE)"}, "reaction_energy_eV": {"rev-vdW-DF2": -0.19, "r²SCAN+rVV10": -0.27, "optB88-vdW": -0.15, "RPBE": -0.15, "range": "0.12 eV, 63% of their mean size (0.12 eV without RPBE)", "signs": "agree"}, "rates": {"about": "By transition-state theory, at kT/h over the highest in free energy of the top and the two sides, with no tunnelling, diffusion or count of equivalent paths. Where two fragments meet, a constant is per site, and is to be multiplied by both coverages. The adsorbate's atoms vibrate harmonically on a rigid slab, with imaginary modes and those under 50 cm⁻¹ raised to that, which understates the entropy of what is loosely bound.", "°C": [200, 300, 400], "forward": {"rev-vdW-DF2_zero_point_change_to_the_top_eV": -0.14, "rev-vdW-DF2_prefactor_over_the_top_at_300_°C_per_s": "1.1e+13", "log10_rate_constant_per_s": {"rev-vdW-DF2": [6.1, 7.4, 8.3], "r²SCAN+rVV10": [6.1, 7.3, 8.2], "optB88-vdW": [5.4, 6.8, 7.8], "RPBE": [5.6, 6.9, 7.9], "range": [0.7, 0.6, 0.5], "range_without_RPBE": [0.7, 0.6, 0.5]}}, "backward": {"rev-vdW-DF2_zero_point_change_to_the_top_eV": -0.02, "rev-vdW-DF2_prefactor_over_the_top_at_300_°C_per_s": "1.1e+13", "log10_rate_constant_per_s": {"rev-vdW-DF2": [2.8, 4.6, 5.9], "r²SCAN+rVV10": [2.0, 3.9, 5.3], "optB88-vdW": [2.6, 4.5, 5.8], "RPBE": [2.7, 4.6, 5.9], "range": [0.8, 0.7, 0.6], "range_without_RPBE": [0.8, 0.7, 0.6]}}}, "in_rev-vdW-DF2": {"apart": {"cyclo[C(CHC)CHCHCHCH]*": "C to 3 Mo; C to 2 Mo (×3); C to 1 Mo (×3)", "cyclo[C(CC)CHCHCHCH]*": "C to 3 Mo (×2); C to 1 Mo (×3); C to 2 Mo (×2)", "H*": "H to 3 Mo"}, "along_the_path": {"before": {"eV_against_the_top_on_the_structures_mesh": -0.53, "parting_C2–H3_Å": 1.11, "bonded": "C to 4 Mo; C to 2 Mo (×4); C to 1 Mo (×2)"}, "top": {"eV_against_the_top_on_the_structures_mesh": 0.0, "parting_C2–H3_Å": 1.52, "bonded": "C to 3 Mo; C to 2 Mo (×4); H to 1 Mo; C to 1 Mo (×2)"}, "after": {"eV_against_the_top_on_the_structures_mesh": -0.54, "parting_C2–H3_Å": 2.35, "bonded": "C to 3 Mo; C to 2 Mo (×4); H to 3 Mo; C to 1 Mo (×2)"}}, "at_the_top": {"bonds_to_the_slab_Å": {"C1–Mo(s)": [2.01, 2.27, 2.29], "C2–Mo(s)": [2.25, 2.28], "H3–Mo(s)": [1.87], "C4–Mo(s)": [2.27], "C5–Mo(s)": [2.44, 2.51], "C7–Mo(s)": [2.48, 2.56], "C9–Mo(s)": [2.23], "C11–Mo(s)": [2.46, 2.56]}, "own_bonds_Å": {"C1–C2": 1.37, "C2–C4": 1.43, "C4–C5": 1.48, "C5–C7": 1.48, "C7–C9": 1.45, "C4–C11": 1.47, "C9–C11": 1.45}, "bader_charge_e": -1.92, "bader_charges_e": {"C1": -0.72, "C2": -0.33, "C4": -0.09, "C5": -0.24, "C7": -0.23, "C9": -0.18, "C11": -0.24}, "work_function_eV": {"clean": 4.84, "with_it": 4.3}, "d_band_centre_of_the_bonded_atoms_when_clean_eV": -0.21, "largest_move_of_a_slab_atom_Å": 0.17, "wavenumbers_cm-1": "1045i 138 181 222 237 257 320 362 421 502 562 587 595 630 657 697 711 738 782 846 871 937 978 1020 1139 1150 1222 1273 1302 1320 1413 1504 2988 3067 3081 3119", "structure_Å": "C1 0.00 0.00 1.40; C2 0.12 1.30 1.84; H3 -0.90 2.39 1.56; C4 1.34 2.00 2.12; C5 2.65 1.30 2.14; H6 2.76 0.34 2.64; C7 3.67 2.36 2.23; H8 4.66 2.18 2.66; C9 3.01 3.65 2.37; H10 3.44 4.50 2.88; C11 1.60 3.44 2.14; H12 0.85 4.18 2.46; Mo(s) 1.43 1.13 0.03; Mo(s) -1.39 1.27 0.14; Mo(s) -0.46 -1.41 0.05; Mo(s) 4.12 1.16 0.11; Mo(s) 3.17 3.76 0.15; Mo(s) 0.46 3.86 0.00"}}, "run_times": ["a search for a fragment's poses with the learned potential PET-MAD (76 atoms): 434 s on 16 vCPUs (AMD EPYC).", "a search for a step's saddles with the learned potential PET-MAD (76 atoms): 468 s on 16 vCPUs (AMD EPYC).", "rev-vdW-DF2 search for a saddle and its ends in our DFT code, with the learned potential PET-MAD choosing the steps (76 atoms): 649 s on 16 vCPUs (AMD EPYC).", "rev-vdW-DF2 relaxation of a slab in our DFT code (64 atoms): 29 s on 16 vCPUs (AMD EPYC).", "rev-vdW-DF2 single point on a slab in our DFT code, with a search for lower electronic states, 3 runs (64 to 76 atoms): 19 to 531 s each on 16 vCPUs (AMD EPYC, Intel Xeon).", "r²SCAN+rVV10 single point on a slab in our DFT code, with a search for lower electronic states, 2 runs (64 to 76 atoms): 123 to 273 s each on 16 vCPUs (AMD EPYC).", "optB88-vdW single point on a slab in our DFT code, with a search for lower electronic states, 2 runs (64 to 76 atoms): 37 to 48 s each on 16 vCPUs (AMD EPYC).", "RPBE single point on a slab in our DFT code, with a search for lower electronic states, 2 runs (64 to 76 atoms): 32 to 68 s each on 16 vCPUs (AMD EPYC, Intel Xeon).", "searches for saddles and their ends with a learned potential, and not DFT (76 atoms): 20 s on one shared H100.", "rev-vdW-DF2 force constants of an adsorbate by finite differences in our DFT code, 2 runs (76 atoms): 519 to 1,599 s each on 16 vCPUs (AMD EPYC, Intel Xeon)."]}